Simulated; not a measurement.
{"formula": "WNi3", "space_group": "Pmmn", "property": "optical response and colour of a metal", "method": {"name": "r²SCAN", "program": "dft", "known_error": "In our tests on 21 metals, its reflectance near 633 nm missed the measured one by 4 percentage points in the median, but by 19 to 28 in copper, TiN and AuAl₂, and in an earlier test by 38 in VN."}, "notes": ["The spectrum is that of independent particles, without local fields or spin–orbit coupling. The free electrons' damping isn't calculated, but taken as 0.1 eV. The transitions between bands are smeared by 0.1 eV, and their lifetimes, which would smooth peaks and dips, are left out.", "A reflectance is a flat surface's at normal incidence, and the colour is that of its mirror reflection in daylight. They and ε are means over polarisations. The film is free-standing and has that mean ε, and the sunlight is AM1.5G. The sphere is far smaller than the wavelength, and a value for a range is a mean over photon energy.", "The lowest plasmon is taken as the first energy at which ε₁ rises through zero with an ε₂ under 2, or under 5 if that zero is sharp. The strongest peak of energy loss can lie far higher. Over 8 eV ε₁ often grazes zero, so the plasmon can be many eV wide, and another zero could have counted. Its energy hasn't been tested against measurement."], "caution": "The crystal's structure or ground state is in some doubt; see the notes after the results.", "values": {"unscreened_plasma_energy_of_free_electrons_eV": 3.93, "least_unscreened_plasma_energy_over_polarisations_eV": 2.7, "polarisation_of_plasmon_and_onset": "along b", "lowest_plasmon_eV": 15.96, "interband_onset_eV": null, "reflectance_percent": {"450 nm": 63, "550 nm": 62, "633 nm": 61, "650 nm": 61}, "permittivity_at_633_nm": {"ε1": 11, "ε2": 39}, "interband_ε2": {"0.5 eV": 26, "0.75 eV": 26, "1 eV": 36, "1.25 eV": 35, "1.5 eV": 39, "2 eV": 38, "3 eV": 31, "5 eV": 10}, "colour_CIELAB": {"L*": 83, "a*": 0, "b*": -1, "C*": 1}, "sunlight_absorbed_by_an_opaque_piece_percent": 39, "daylight_through_a_10_nm_film_percent": 10, "width_of_hyperbolic_range_eV": 0.0, "absorption_of_a_small_sphere_in_water_um2_per_um3": {"400 to 700 nm": 7.1, "700 to 1350 nm": 2.7}, "mean_interband_ε2_from_800_to_2500_nm": 32}, "structure": {"origin_choice": 2, "cell": {"a": 4.205, "b": 4.987, "c": 4.414}, "sites": [["W", "2a", 0.25, 0.25, 0.1542], ["Ni", "2b", 0.25, 0.75, 0.1644], ["Ni", "4e", 0.25, 0.5021, 0.6591]], "relaxed_in": "r²SCAN", "starting_structure": "a calculated one from the Alexandria database"}, "ground_state": {"method": "r²SCAN", "program": "dft", "energy_above_hull_meV_per_atom": 0, "magnetic_order": "none"}, "notes_on_the_results": {"notes": ["The free electrons' plasma energy is 3.93 eV (3.1 along a, 5.4 along b and 2.7 along c). The plasmon is given for light polarised along b, where the crystal conducts best. That polarisation's ε₁ first rises through zero at 0.93 eV, but with an ε₂ of 39 that is too damped to count as a plasmon. The lowest zero that is sharp, or has little loss, is the plasmon at 15.96 eV.", "Up to 8 eV, the mean ε₂ of the transitions between bands has a local peak of 42 at 1.8 eV. For light polarised along b, the ε₂ of the transitions between bands is already over 1 at 0.3 eV, the lowest energy that is looked at, so no onset is given. A clear window, in which it stays under 1 just above the plasmon, is looked for only where the plasmon lies under 5 eV.", "At 633 nm, depending on the polarisation, it reflects 63% along a, 59% along b and 60% along c, a contrast of 3 points by the unrounded values.", "The absorption of a small sphere of it in water has no strong, clear peak between 0.5 and 5 eV, but rises to 48 μm² per μm³ by 5 eV. The sphere's plasmon needs ε₁ near −3.5 and a small ε₂.", "From 0.35 eV to 0.92 eV, ε₁ is negative for one polarisation and positive for another, and that is the widest of several such stretches. But to count as hyperbolic it has to be larger in size than ε₂ in both, and no such range is 0.05 eV wide. Within that stretch it comes nearest at 0.56 eV, where ε is 20 + 25i along a, −40 + 48i along b and 14 + 27i along c.", "The remaining notes are on the crystal's structure and ground state.", "Learned potentials relaxed some other structures of this formula and put them higher, and DFT didn't calculate them, so one may still be lower."]}, "run_times": {"this_property": ["r²SCAN single point with independent-particle optics (8 atoms, 600 k-points, 71 empty bands): 49 min on 4 vCPUs (AMD EPYC)."]}}